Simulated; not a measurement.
{"material": "amorphous In₅₅Zn₄₅ oxide", "family": "amorphous oxide semiconductors", "design": {"base": "In", "second": "Zn", "second_percent": 45, "third": null, "third_percent": 0, "fourth": null, "fourth_percent": 0}, "nominal_atomic_percent": {"In": 24.18, "O": 56.04, "Zn": 19.78}, "method": "One cell of this glass, which learned potentials quenched from the melt and DFT then relaxed. One cell's values scatter about the glass's. Springs kept the hot anions from pairing. So fast a quench leaves more disorder than a real glass has, and the composition may really crystallise or unmix. VASP then calculated the cells in r²SCAN+rVV10 at one k-point, without spin. A cell counts as relaxed if no force is over 0.15 eV/Å. A learned potential proposes how the ions follow a strain or a field, and directions in which it slides are pinned. That can leave one cell's modulus a fifth too high. The moduli are Voigt's averages, an upper bound. Neighbours are counted within 1.32 times the cation's usual distance to its three nearest anions, and their means are over the cations. The mean bond length averages each kind of bond's median. The formation energy is from the elements' crystals and molecules, whose runs had their own cutoff and k-meshes, with no correction. The electrons' responses are plain r²SCAN's. The spectrum is of independent electrons on a finer mesh, with the empty bands raised by HSE06's shift. Tauc's line is fitted where α is 30,000 to 200,000 per cm, and no gap is given where it ends well below the cells' lowest transitions. The index is at 633 nm, from ε∞ in a finite field, with that spectrum's dispersion.", "check_against_measurements": {"summary": "Against measurements on dense films and bulk glasses of oxides and oxynitrides, this method's mean error, and its root-mean-square error in a change, were: density 1% low and 5% (45 cases); Young's modulus 18% low and 21% (29 cases); index 1% high and 3% (34 cases); dielectric constant κ 3% low and 37% (76 cases); Tauc gap 13% low and 23% (31 cases, and 1 with no value). Over amorphous materials of all sorts, they were 1% high and 2% for 50 bond lengths, and 1% high and 13% for 53 coordination numbers. No formation energy or thermal conductivity was compared.", "properties": {"density": {"bar": "met", "least_change_taken_as_resolved": "12%"}, "Young's modulus": {"bar": "missed, with an error in a change of 21% (23% among films), against a bar of 11% and 64% for predicting no change", "least_change_taken_as_resolved": "26%"}, "refractive index": {"bar": "missed, with an error in a change of 4.1% among films, against a bar of 3.5% and 19% for predicting no change", "least_change_taken_as_resolved": "7%"}, "dielectric constant κ": {"bar": "missed, with an error in a change of 37% (45% among films), against a bar of 15% and 90% for predicting no change", "least_change_taken_as_resolved": "57%"}, "mean bond length": {"bar": "missed, with an error in a change of 2.7% among films, against a bar of 2% and 22% for predicting no change", "least_change_taken_as_resolved": "4%"}, "mean coordination number": {"bar": "missed, with an error in a change of 13% (15% among films), against a bar of 10% and 69% for predicting no change", "least_change_taken_as_resolved": "17%"}}}, "atoms_in_the_cell": {"In": 24, "O": 56, "Zn": 20}, "density_g_per_cm3": 6.444, "youngs_modulus_gpa": 94.907, "mean_coordination": 5.023, "mean_bond_length_angstrom": 2.102, "formation_energy_ev_per_atom": -1.668, "static_dielectric_constant": 16.602, "bulk_modulus_gpa": 86.784, "shear_modulus_gpa": 36.012, "hse06_gap_between_levels_at_gamma_ev": 1.92, "failures": [], "structure_from_the_learned_potential": {"cubic_cell_side_angstrom": 10.889, "positions_angstrom": {"In": [[0.408, 10.598, 2.178], [9.957, 5.796, 7.487], [1.809, 0.964, 6.185], [8.971, 8.435, 2.145], [5.747, 8.67, 1.99], [10.693, 9.408, 5.362], [6.533, 4.639, 5.233], [7.001, 9.651, 4.694], [3.028, 10.084, 4.047], [10.644, 8.208, 9.637], [1.891, 0.277, 9.411], [4.159, 7.132, 4.495], [3.719, 8.428, 9.728], [8.779, 1.581, 5.33], [1.897, 5.337, 9.215], [4.97, 1.666, 4.9], [7.873, 10.543, 7.673], [10.302, 2.9, 0.119], [5.195, 0.476, 10.145], [10.628, 2.556, 7.997], [0.958, 6.762, 4.089], [3.98, 2.943, 7.722], [7.369, 8.195, 9.755], [3.123, 3.909, 3.802]], "O": [[1.571, 9.23, 10.168], [9.36, 4.596, 0.975], [5.198, 3.516, 3.829], [2.113, 1.908, 8.084], [6.89, 10.254, 9.583], [0.997, 0.29, 4.248], [7.496, 5.094, 3.474], [10.833, 2.118, 5.997], [1.053, 3.788, 3.877], [3.768, 0.112, 5.872], [7.875, 7.912, 3.922], [9.186, 2.292, 3.418], [5.495, 2.165, 8.99], [8.905, 6.839, 9.145], [0.84, 4.469, 7.458], [1.17, 4.192, 10.809], [5.568, 7.191, 9.338], [5.782, 3.123, 6.475], [9.75, 4.038, 9.087], [3.045, 2.776, 5.722], [7.035, 4.406, 9.228], [6.402, 9.439, 6.73], [2.891, 6.718, 10.597], [3.85, 10.371, 8.826], [10.118, 5.892, 3.283], [1.764, 6.495, 2.161], [10.524, 7.589, 0.73], [8.452, 1.835, 0.167], [2.698, 5.669, 4.851], [8.448, 1.702, 7.476], [4.855, 6.739, 2.449], [1.029, 10.005, 7.0], [8.917, 10.358, 5.745], [3.889, 4.884, 8.549], [5.946, 1.558, 1.001], [10.838, 1.229, 9.629], [6.851, 0.894, 4.819], [7.334, 7.571, 0.94], [2.275, 9.688, 2.048], [9.232, 9.56, 9.011], [10.598, 7.271, 5.846], [2.301, 8.306, 4.931], [5.509, 6.322, 5.834], [8.522, 5.092, 6.116], [4.636, 9.578, 0.504], [9.561, 10.287, 1.141], [5.965, 4.529, 0.734], [3.577, 7.989, 7.58], [7.264, 10.036, 2.519], [0.799, 6.952, 8.362], [0.645, 1.785, 1.582], [3.116, 1.24, 10.863], [3.422, 3.911, 1.736], [10.696, 8.837, 3.352], [4.95, 9.052, 3.964], [3.8, 1.017, 3.206]], "Zn": [[3.617, 0.181, 1.496], [2.234, 2.76, 0.775], [0.057, 5.739, 1.392], [5.214, 3.082, 1.913], [3.443, 5.831, 1.368], [4.544, 9.707, 7.109], [6.854, 2.941, 10.626], [9.115, 4.186, 2.94], [5.404, 5.271, 9.91], [8.562, 5.185, 10.155], [7.082, 2.989, 7.943], [1.238, 3.974, 5.736], [8.803, 6.435, 4.679], [6.624, 5.849, 1.974], [9.235, 0.173, 10.274], [1.755, 8.127, 6.974], [1.64, 8.095, 1.052], [0.268, 2.135, 3.518], [7.715, 0.808, 1.717], [4.817, 6.494, 7.572]]}}, "structure_relaxed_by_dft": {"cubic_cell_side_angstrom": 10.852, "positions_angstrom": {"In": [[0.424, 10.539, 2.129], [9.907, 5.786, 7.464], [1.783, 0.979, 6.152], [8.999, 8.319, 2.126], [5.77, 8.654, 1.993], [10.661, 9.377, 5.343], [6.505, 4.601, 5.214], [6.995, 9.623, 4.665], [3.014, 10.048, 4.032], [10.61, 8.205, 9.623], [1.868, 0.273, 9.36], [4.136, 7.108, 4.486], [3.713, 8.41, 9.698], [8.73, 1.612, 5.295], [1.878, 5.341, 9.187], [4.93, 1.671, 4.892], [7.87, 10.512, 7.625], [10.249, 2.866, 0.113], [5.196, 0.48, 10.121], [10.563, 2.545, 7.955], [0.933, 6.743, 4.072], [3.954, 2.939, 7.707], [7.343, 8.175, 9.707], [3.079, 3.913, 3.783]], "O": [[1.586, 9.202, 10.14], [9.314, 4.556, 0.971], [5.159, 3.522, 3.83], [2.091, 1.911, 8.054], [6.917, 10.253, 9.566], [0.977, 0.284, 4.222], [7.479, 5.039, 3.466], [10.772, 2.13, 5.938], [0.998, 3.806, 3.841], [3.739, 0.119, 5.856], [7.84, 7.868, 3.887], [9.102, 2.224, 3.33], [5.472, 2.184, 8.99], [8.869, 6.829, 9.102], [0.822, 4.46, 7.451], [1.145, 4.218, 10.81], [5.546, 7.172, 9.318], [5.744, 3.102, 6.468], [9.704, 4.023, 9.069], [3.002, 2.778, 5.688], [7.001, 4.415, 9.2], [6.397, 9.399, 6.707], [2.887, 6.699, 10.573], [3.856, 10.349, 8.794], [10.065, 5.917, 3.215], [1.819, 6.45, 2.199], [10.542, 7.483, 0.712], [8.405, 1.821, 0.198], [2.665, 5.648, 4.885], [8.425, 1.712, 7.441], [4.869, 6.724, 2.459], [1.011, 9.993, 7.002], [8.891, 10.346, 5.69], [3.865, 4.876, 8.535], [5.909, 1.539, 1.04], [10.772, 1.214, 9.588], [6.815, 0.912, 4.796], [7.333, 7.528, 0.927], [2.298, 9.642, 2.038], [9.228, 9.532, 8.913], [10.491, 7.231, 5.815], [2.268, 8.285, 4.937], [5.496, 6.29, 5.808], [8.502, 5.004, 6.089], [4.651, 9.542, 0.499], [9.589, 10.13, 1.063], [5.927, 4.52, 0.746], [3.579, 7.961, 7.555], [7.282, 10.025, 2.518], [0.792, 6.953, 8.326], [0.634, 1.765, 1.565], [3.101, 1.235, 10.81], [3.398, 3.894, 1.731], [10.691, 8.789, 3.34], [4.933, 9.031, 3.96], [3.758, 1.038, 3.205]], "Zn": [[3.632, 0.196, 1.492], [2.226, 2.75, 0.757], [0.143, 5.637, 1.354], [5.185, 3.069, 1.924], [3.488, 5.81, 1.362], [4.536, 9.678, 7.075], [6.822, 2.942, 10.616], [9.104, 4.168, 2.917], [5.361, 5.25, 9.888], [8.525, 5.189, 10.138], [7.059, 2.989, 7.933], [1.218, 4.007, 5.713], [8.764, 6.396, 4.671], [6.638, 5.833, 1.969], [9.122, 0.15, 10.246], [1.763, 8.115, 6.967], [1.673, 8.032, 1.052], [0.259, 2.117, 3.503], [7.706, 0.9, 1.835], [4.823, 6.473, 7.547]]}}, "run_times": ["melt and quench on the learned potential PET-MAD-S 1.6, 6 runs (98 to 100 atoms): 5,509 to 9,706 s each on 4 vCPUs (AMD EPYC, Intel Xeon).", "r²SCAN+rVV10 relaxation in VASP, 6 runs (98 to 100 atoms): 1,051 to 4,420 s each on 16 vCPUs (AMD EPYC).", "r²SCAN response to a field in VASP, 4 runs (98 to 100 atoms): 3,193 to 4,821 s each on 16 vCPUs (AMD EPYC).", "r²SCAN+rVV10 force constants in VASP, 4 runs (98 to 100 atoms): 1,551 to 1,962 s each on 16 vCPUs (AMD EPYC, Intel Xeon).", "r²SCAN+rVV10 elastic constants in VASP, 6 runs (98 to 100 atoms): 2,269 to 5,732 s each on 16 vCPUs (AMD EPYC, Intel Xeon).", "HSE06 levels in VASP, 4 runs (98 to 100 atoms): 286 to 470 s each on 16 vCPUs (AMD EPYC).", "r²SCAN optical spectrum in VASP, 4 runs (98 to 100 atoms): 1,466 to 2,830 s each on 16 vCPUs (AMD EPYC)."]}